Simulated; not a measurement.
{"formula": "MnP2O6", "space_group": "C2/c", "property": "effective masses", "method": {"name": "r²SCAN+U without spin–orbit coupling or phonons, as the bare bands' conductivity masses, averaged over each edge's carriers at 300 K", "program": "The DFT code and BoltzTraP2 26.3.1"}, "notes": ["A carrier's mass is the harmonic mean over directions.", "The distance to the next band is the least at one k-point, among the states within 0.1 eV of the edge.", "The moments are held in their order, which a real crystal may have lost at 300 K. Another order, even of nearly the same energy, can halve or double a heavy mass.", "Values are capped at 50 mₑ. A heavier mass is only rough, and the interpolation's noise can make it far too light.", "These masses can depend strongly on the U, and with the same U two codes differed by a quarter in one of our tests. Real carriers in such a crystal may hop as small polarons, which are left out.", "The remaining notes are on the crystal's structure and ground state.", "A crystal with this formula and space group has been made, but this one began from another, predicted structure, and needn't have the same arrangement of atoms.", "In our tests on oxides of divalent Mn or Ni, the gap in r²SCAN with a U was mostly too narrow, by up to 1.8 eV.", "r²SCAN+U can choose the wrong magnetic order, or give one to a crystal that really has none."], "caution": "Some of these results are doubtful; see the notes after them.", "values": {"electron_mass_mₑ": 0.52, "electron_masses_by_direction_mₑ": {"along c": 0.48, "along b": 0.52, "normal to the bc plane": 0.55}, "electron_density_of_states_mass_mₑ": 0.51, "effective_density_of_conduction_states_at_300_K_per_cm3": 9.1e+18, "distance_to_the_next_conduction_band_of_its_spin_eV": 0.63, "hole_mass_mₑ": 47, "hole_masses_by_direction_mₑ": {"at 6° from the normal to the ab plane": 28, "at 6° from a": "over 50", "along b": "over 50"}, "hole_density_of_states_mass_mₑ": 22, "effective_density_of_valence_states_at_300_K_per_cm3": 2.5e+21, "distance_to_the_next_valence_band_of_its_spin_eV": 0.0}, "structure": {"cell": {"a": 10.005, "b": 9.15, "c": 4.985, "beta": 106.95}, "sites": [["Mn", "4e", 0, 0.122, 0.25], ["P", "8f", 0.2146, 0.4128, 0.2371], ["O", "8f", 0.1293, 0.0707, 0.6691], ["O", "8f", 0.1508, 0.4964, 0.4551], ["O", "8f", 0.1531, 0.2643, 0.1956]], "relaxed_in": "r²SCAN+U (U = 1.7 eV on Mn)", "starting_structure": "a calculated one from the Alexandria database"}, "ground_state": {"method": "r²SCAN+U", "program": "dft", "energy_above_hull_meV_per_atom": 0, "magnetic_order": "antiferromagnetic"}, "notes_on_the_results": {"notes": ["Holes: 28.5 mₑ at 6° from the normal to the ab plane, 55 at 6° from a and 97 along b, with a harmonic mean of 47.1. Their density-of-states mass, with all bands and valleys, is 21.7 mₑ. At the edge's own wavevector, the next band of its spin lies 0.06 eV lower. Among the states within 0.1 eV of the edge, that vertical distance falls to zero.", "The magnetic cell is twice as large as the crystal's primitive cell. That folds the bands, so the next band can be the same one, brought from another wavevector."], "on_the_method": {"known_error": "We have no test on magnets or on bands as narrow as its holes', whose masses depend strongly on the functional and the U, and whose real carriers often hop as small polarons."}}, "run_times": {"this_property": ["r²SCAN+U single point with band energies, 6 runs (36 atoms, 96 k-points, spin-polarised): from 26 s (bands at 1 k-point) to 2.3 min (bands at 320 k-points) on 16 vCPUs (AMD EPYC), summing to 8.7 min.", "BoltzTraP2, band interpolation and Boltzmann transport (36 atoms, 10 bands, 303 irreducible k-points): 5 s on 4 vCPUs (AMD EPYC).", "Together these used 2.3 vCPU-hours."]}}